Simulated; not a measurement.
{"property": "core-level binding energies and their shifts (XPS)", "surface": "Si₀.₅Ge₀.₅(100), with OH on each dimer's Si and H on its Ge, on alternate sides of the row", "species": "The face's own top atoms, with nothing added.", "structure_from": "r²SCAN+rVV10 in our DFT code relaxed it.", "series": ["Core levels of the hydroxylated (100) faces of Si and Ge, changing the share of Ge", "Core levels of Si₀.₅Ge₀.₅(100), changing how the surface is ended"], "slab": "The slab was cut from the bulk crystal, with 7 atomic layers and an H-capped back. The lowest 2 layers and their H are held. The best arrangements from annealing with the learned potential PET-MAD-S were at most 0.01 eV lower in DFT. Here its cell has 28 Si, 28 Ge, 24 H and 4 O in all, on 1.22 nm². The alloy is one random arrangement, with each layer half Ge and every dimer Si–Ge, whereas Ge gathers at a real face.", "definition": "A binding energy is the energy that takes one electron out of that atom's core shell, with the other electrons relaxed and the nuclei held, as in the main line of an X-ray photoelectron spectrum (XPS). It counts from the clean face's vacuum level, with the substrate's own lines held where they are on the clean face, as spectra are aligned in practice. A measured spectrum counts from the sample's Fermi level, and so lies several eV lower, so it's the distances between the lines here, the substrate's included, that compare with one. A shift is this line less the other, so that a positive one is a higher binding energy. Its initial-state part is the change in the depth of the shell's Kohn–Sham level without a hole, and its final-state part is the rest, which is negative where the hole is better screened. Satellites, multiplets and vibrations are left out.", "method": "Plane-wave PAW DFT in VASP 6.6.1, in r²SCAN, HSE06 and PBEsol, all on that one structure, with a cutoff of 450 eV, real-space projectors, Gaussian smearing of 0.05 eV, a shifted 2×2 mesh, and the Coulomb kernel cut off across the vacuum. The PAW files are Si_GW, Ge_d, H and O. Each energy is the difference of two self-consistent total energies, with and without the hole (ΔSCF). The hole is spherical and has no spin, and the rest of the core is frozen. The runs have no spin. The electron leaves the slab. Our own classical correction turns the thin slab, with a hole in every cell, into a thick solid with one hole. It treats the hole as a charge in a layered dielectric (after Komsa and Pasquarello, Phys. Rev. Lett. 110, 095505, 2013), whose permittivity is the slab's own answer to a field in r²SCAN. With a hole the bands' fillings are held, with few or no empty bands, so VASP's warnings of too few bands and of their order are expected. The energy is minimised until a step gains under 3 meV, or for at most 16 steps (twice, if those still gain over 30), in PBEsol from the ground state's orbitals, and then in each other functional from the last one's. That aims at the state which grows out of the ground state, though where the hole pulls an empty level down, electrons can drift into it. Ge's 3d shell is in the valence, so a hole in its 3p shell stands in for one in 3d. HSE06 took one point of that mesh, plus r²SCAN's change from there to the whole mesh. Charges are Bader's, from critic2, and count the hole's own. They're only a rough guide to a shift, since a hole makes its atom's basin swell, and the border between two atoms of one element moves easily. A bond here is a distance within about 0.4 Å of the sum of two covalent radii.", "scale": "The calculation gives only differences, so each functional is made to match one measured line of each element, which no shift depends on: O 1s at 539.9 eV in H2O gas (as given by Ozaki et al., 2016); Si 2p3/2 at 107.1 eV in SiH4 gas (our estimate from the 107.3 eV that Ozaki et al., 2016 give for Si 2p, which we take for the doublet's centre); Ge 3d5/2 at 36.85 eV in GeH4 gas (our estimate from the unresolved doublet's 36.9 eV in Perry and Jolly, 1973, on a later calibration).", "known_errors": "Our lab check was on bare and ended faces of Si, Ge, diamond and SiC, small organic molecules on Si and Ge, and bare III–V faces. r²SCAN missed 31 measured shifts between two lines of one element in one sample by 0.12 eV on average, or 25% of their mean size (HSE06 by 0.12 eV and PBEsol by 0.14 eV), and by 0.6 at most, and had the right sign in 24 of the 25 of 0.2 eV or more. It missed 6 distances between lines of unlike elements by 0.17 eV on average, or 0.06% (HSE06 by 0.16 eV and PBEsol by 0.24 eV), and by 0.3 at most. In a change of those from one species or surface to another it missed by 0.23 eV, or 25% of the changes' mean size. That met our own marks. On the molecules by which we chose the PAW files, r²SCAN's shifts differed on average from those of all-electron PySCF, whose whole core relaxes, by 0.03 eV for O (2%; 8 molecules; 0.05 eV in the final-state part alone), 0.18 eV for Si (7%; 6 molecules; 0.11 eV in the final-state part alone) and 0.04 eV for Ge (1%; 5 molecules; 0.10 eV in the final-state part alone). In tests on a few insulators and semiconductors, a line moved by 0.03 eV on average and 0.16 at most with the holes twice as far apart, at the same coverage (21 holes, in PBEsol); by 0.03 eV on average and 0.10 at most with a thicker slab (9 holes, in PBEsol); by 0.01 eV on average and 0.08 at most with a finer k-mesh (15 holes, in PBEsol); by 0.03 eV on average and 0.13 at most with a cutoff of 600 eV and exact projectors (9 holes, in r²SCAN). Between our thin slabs of one compound, the distance of the substrate's own lines from each other varies by up to about 0.4 eV (0.7 in SrTiO₃). A line also depends on its structure: bonds 0.02 Å shorter moved one molecule's Hf 4f by 0.22 eV.", "substrate": {"about": "Its own lines are of a hole on one atom near the clean slab's middle, which is only 6 Å under its outermost atoms, moved by their initial-state shifts to the mean of that element's atoms there.", "binding_energy_eV": {"Si 2p3/2": {"r²SCAN": 103.64, "HSE06": 103.74, "PBEsol": 103.76}, "Ge 3d5/2": {"r²SCAN": 33.32, "HSE06": 33.42, "PBEsol": 33.37}}, "standard_deviation_of_those_atoms'_levels_in_r²SCAN_eV": {"Si": 0.15, "Ge": 0.1}, "electronic_permittivity_in_the_slab's_middle_in_r²SCAN": 12.2}, "lines": [{"line": "O 1s", "atom": "O1", "which_is": "O bonded to H and Si", "atoms_like_it_with_itself": 4, "bond_lengths_ang": {"H": [0.96], "Si": [1.66]}, "height_over_the_clean_face's_outermost_heavy_atom_ang": 0.0, "binding_energy_eV": {"r²SCAN": 536.54, "HSE06": 536.5, "PBEsol": 536.49}, "in_r²SCAN": {"bader_charge_without_and_with_the_hole_e": [-1.44, -0.9], "range_of_the_like_atoms'_initial-state_shifts_from_this_one_eV": [-0.02, 0.05], "correction_for_the_hole's_images_already_included_eV": 2.5}}, {"line": "Si 2p3/2", "atom": "Si2", "which_is": "Si bonded to O and 3 Ge", "atoms_like_it_with_itself": 1, "bond_lengths_ang": {"O": [1.66], "Ge": [2.39, 2.39, 2.46]}, "height_over_the_clean_face's_outermost_heavy_atom_ang": -1.5, "binding_energy_eV": {"r²SCAN": 104.56, "HSE06": 104.65, "PBEsol": 104.6}, "shifts": [{"from": "the substrate's own line", "eV": {"r²SCAN": 0.93, "HSE06": 0.91, "PBEsol": 0.83}, "initial-state_part_in_r²SCAN_eV": 0.59, "final-state_part_in_r²SCAN_eV": 0.34}], "in_r²SCAN": {"bader_charge_without_and_with_the_hole_e": [1.17, 0.43], "correction_for_the_hole's_images_already_included_eV": 2.27}}, {"line": "Ge 3d5/2", "atom": "Ge3", "which_is": "Ge bonded to H, 2 Ge and Si", "atoms_like_it_with_itself": 1, "bond_lengths_ang": {"H": [1.54], "Ge": [2.44, 2.45], "Si": [2.46]}, "height_over_the_clean_face's_outermost_heavy_atom_ang": -1.5, "binding_energy_eV": {"r²SCAN": 33.49, "HSE06": 33.59, "PBEsol": 33.52}, "shifts": [{"from": "the substrate's own line", "eV": {"r²SCAN": 0.17, "HSE06": 0.17, "PBEsol": 0.15}, "initial-state_part_in_r²SCAN_eV": 0.0, "final-state_part_in_r²SCAN_eV": 0.17}], "in_r²SCAN": {"bader_charge_without_and_with_the_hole_e": [0.2, -0.18], "correction_for_the_hole's_images_already_included_eV": 2.27}}, {"line": "Si 2p3/2", "atom": "Si4", "which_is": "Si bonded to O, Si and 2 Ge", "atoms_like_it_with_itself": 2, "bond_lengths_ang": {"O": [1.66], "Si": [2.35], "Ge": [2.39, 2.46]}, "height_over_the_clean_face's_outermost_heavy_atom_ang": -1.6, "binding_energy_eV": {"r²SCAN": 104.53, "HSE06": 104.62, "PBEsol": 104.56}, "shifts": [{"from": "the substrate's own line", "eV": {"r²SCAN": 0.89, "HSE06": 0.88, "PBEsol": 0.79}, "initial-state_part_in_r²SCAN_eV": 0.51, "final-state_part_in_r²SCAN_eV": 0.38}], "in_r²SCAN": {"bader_charge_without_and_with_the_hole_e": [1.06, 0.18], "correction_for_the_hole's_images_already_included_eV": 2.27}}, {"line": "Si 2p3/2", "atom": "Si5", "which_is": "Si bonded to O, 2 Si and Ge", "atoms_like_it_with_itself": 1, "bond_lengths_ang": {"O": [1.66], "Si": [2.35, 2.37], "Ge": [2.47]}, "height_over_the_clean_face's_outermost_heavy_atom_ang": -1.6, "binding_energy_eV": {"r²SCAN": 104.51, "HSE06": 104.6, "PBEsol": 104.54}, "shifts": [{"from": "the substrate's own line", "eV": {"r²SCAN": 0.87, "HSE06": 0.87, "PBEsol": 0.78}, "initial-state_part_in_r²SCAN_eV": 0.46, "final-state_part_in_r²SCAN_eV": 0.41}], "in_r²SCAN": {"bader_charge_without_and_with_the_hole_e": [0.9, -0.05], "correction_for_the_hole's_images_already_included_eV": 2.27}}, {"line": "Ge 3d5/2", "atom": "Ge6", "which_is": "Ge bonded to H, 2 Si and Ge", "atoms_like_it_with_itself": 2, "bond_lengths_ang": {"H": [1.54], "Si": [2.4, 2.47], "Ge": [2.44]}, "height_over_the_clean_face's_outermost_heavy_atom_ang": -1.6, "binding_energy_eV": {"r²SCAN": 33.48, "HSE06": 33.58, "PBEsol": 33.52}, "shifts": [{"from": "the substrate's own line", "eV": {"r²SCAN": 0.17, "HSE06": 0.16, "PBEsol": 0.15}, "initial-state_part_in_r²SCAN_eV": -0.03, "final-state_part_in_r²SCAN_eV": 0.2}], "in_r²SCAN": {"bader_charge_without_and_with_the_hole_e": [0.09, -0.39], "correction_for_the_hole's_images_already_included_eV": 2.27}}, {"line": "Ge 3d5/2", "atom": "Ge7", "which_is": "Ge bonded to H and 3 Si", "atoms_like_it_with_itself": 1, "bond_lengths_ang": {"H": [1.54], "Si": [2.4, 2.41, 2.46]}, "height_over_the_clean_face's_outermost_heavy_atom_ang": -1.6, "binding_energy_eV": {"r²SCAN": 33.52, "HSE06": 33.62, "PBEsol": 33.55}, "shifts": [{"from": "the substrate's own line", "eV": {"r²SCAN": 0.21, "HSE06": 0.2, "PBEsol": 0.18}, "initial-state_part_in_r²SCAN_eV": -0.02, "final-state_part_in_r²SCAN_eV": 0.23}], "in_r²SCAN": {"bader_charge_without_and_with_the_hole_e": [-0.01, -0.6], "correction_for_the_hole's_images_already_included_eV": 2.27}}, {"line": "Ge 3d5/2", "atom": "Ge8", "which_is": "Ge bonded to Si and 3 Ge", "atoms_like_it_with_itself": 3, "bond_lengths_ang": {"Si": [2.39], "Ge": [2.43, 2.44, 2.46]}, "height_over_the_clean_face's_outermost_heavy_atom_ang": -2.7, "binding_energy_eV": {"r²SCAN": 33.27, "HSE06": 33.38, "PBEsol": 33.33}, "shifts": [{"from": "the substrate's own line", "eV": {"r²SCAN": -0.05, "HSE06": -0.04, "PBEsol": -0.04}, "initial-state_part_in_r²SCAN_eV": -0.08, "final-state_part_in_r²SCAN_eV": 0.03}], "in_r²SCAN": {"bader_charge_without_and_with_the_hole_e": [-0.15, -0.61], "correction_for_the_hole's_images_already_included_eV": 2.21}}], "agreement_of_the_functionals": {"shifts_whose_sign_they_agree_on": 6, "shifts_whose_sign_they_disagree_on": 0, "other_shifts_within_0.1_eV_of_zero_in_one_or_more": 1, "their_mean_span": "0.05 eV, or 11% of the shifts' mean size"}, "structure": {"about": "In Å, with z along the outward normal. The atoms with lines are numbered, and the slab's nearest atoms follow.", "cell_ang": [[11.067, 0.0, 0.0], [0.0, 11.067, 0.0], [0.0, 0.0, 22.0]], "atoms": ["O1 0.00 0.00 0.00", "Si2 4.96 0.48 -1.51", "Ge3 2.19 -2.21 -1.49", "Si4 -0.57 -5.11 -1.53", "Si5 5.98 5.06 -1.57", "Ge6 7.75 3.34 -1.53", "Ge7 3.23 2.23 -1.53", "Ge8 1.26 -4.11 -2.71", "H 0.55 0.65 0.45", "H 2.80 2.59 -0.10", "H 2.60 -2.56 -0.04", "H 8.14 3.00 -0.08", "Si 0.47 -0.45 -1.53", "O -0.20 -5.67 -0.01", "O 5.31 -0.05 0.02", "O 5.50 5.51 -0.04", "H 0.35 -5.10 0.54", "H 5.83 0.53 0.58", "H 6.08 6.12 0.42", "Si 9.58 4.21 -2.81", "Si 4.19 4.07 -2.73", "Si 6.94 6.81 -2.83", "Ge 4.06 -1.32 -2.79", "Ge 6.78 1.44 -2.72", "Si 1.41 1.30 -2.81", "Ge -0.04 -2.76 -4.27", "Ge 2.77 -5.55 -4.02", "Ge -2.31 -3.38 -1.51", "H -2.75 -3.05 -0.07", "Ge -1.36 -1.46 -2.69", "Si 8.26 5.51 -4.29", "Ge 5.48 2.78 -4.27"]}, "run_times": ["the ground state of a slab in VASP, in PBEsol and then r²SCAN, with its answer to a field (84 atoms): 926 s on 16 vCPUs (AMD EPYC).", "the ground state of a slab in VASP, in PBEsol and then r²SCAN and then HSE06 (84 atoms): 1,703 s on 16 vCPUs (AMD EPYC).", "a core hole of a slab in VASP, in PBEsol and then r²SCAN, 10 runs (84 atoms): 309 to 508 s each on 16 vCPUs (AMD EPYC, Intel Xeon).", "a core hole of a slab in VASP, in PBEsol and then r²SCAN and then HSE06, 10 runs (84 atoms): 781 to 2,038 s each on 16 vCPUs (AMD EPYC, Intel Xeon)."]}